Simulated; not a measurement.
{"formula": "Nb2Te4O13", "space_group": "P-1", "property": "band gap", "method": {"name": "HSE06, without phonons or spin–orbit coupling, but for the values that name the coupling", "program": "dft", "known_error": "In our tests on 25 oxides of early transition metals to which it gave 2 to 4 eV, HSE06 missed the measured gap, mostly an edge of absorption, by 0.4 eV on average, and was usually too wide."}, "notes": ["HSE06's band edges were sought on its k-mesh, at points where the ground state's bands lie at or near their edges, and where its own levels pointed to a narrower gap. So a place that symmetry doesn't fix is usually taken from those bands, and is only rough.", "The change that spin–orbit coupling makes to the gap is from HSE06 made self-consistent with it.", "Coordinates of k are in the reciprocal axes of the conventional cell."], "values": {"band_gap_eV": 3.86, "gap_type": "indirect", "valence_top_at": "near k = (0.44, −0.11, 0.22)", "conduction_bottom_at": "Γ", "least_direct_gap_eV": 3.95, "least_direct_gap_at": "near k = (0.06, −0.38, 0.44)", "band_gap_with_spin_orbit_eV": 3.84, "least_direct_gap_with_spin_orbit_eV": 3.92}, "structure": {"cell": {"a": 7.586, "b": 12.783, "c": 12.829, "alpha": 115.98, "beta": 90.2, "gamma": 90.25}, "sites": [["Nb", "2i", 0.1051, 0.2815, 0.4652], ["Nb", "2i", 0.1426, 0.7991, 0.9626], ["Nb", "2i", 0.3577, 0.2076, 0.0486], ["Nb", "2i", 0.3943, 0.7028, 0.5269], ["Te", "2i", 0.0505, 0.2353, 0.7122], ["Te", "2i", 0.1223, 0.4677, 0.2988], ["Te", "2i", 0.1281, 0.9859, 0.7988], ["Te", "2i", 0.2006, 0.5469, 0.0101], ["Te", "2i", 0.2875, 0.9468, 0.4813], ["Te", "2i", 0.3747, 0.5523, 0.724], ["Te", "2i", 0.3786, 0.0504, 0.2412], ["Te", "2i", 0.473, 0.2675, 0.8097], ["O", "2i", 0.0397, 0.5098, 0.1004], ["O", "2i", 0.0579, 0.424, 0.6212], ["O", "2i", 0.0631, 0.9286, 0.1102], ["O", "2i", 0.1056, 0.3826, 0.3856], ["O", "2i", 0.1125, 0.8791, 0.8687], ["O", "2i", 0.1255, 0.8994, 0.3511], ["O", "2i", 0.1258, 0.2454, 0.0712], ["O", "2i", 0.1281, 0.7536, 0.561], ["O", "2i", 0.1345, 0.1909, 0.5587], ["O", "2i", 0.1343, 0.7029, 0.0576], ["O", "2i", 0.1891, 0.1427, 0.3301], ["O", "2i", 0.1903, 0.641, 0.8234], ["O", "2i", 0.1916, 0.1393, 0.7529], ["O", "2i", 0.2911, 0.3409, 0.768], ["O", "2i", 0.3129, 0.5637, 0.3861], ["O", "2i", 0.3203, 0.0641, 0.8979], ["O", "2i", 0.3522, 0.6158, 0.6189], ["O", "2i", 0.3668, 0.1177, 0.136], ["O", "2i", 0.3731, 0.3295, 0.5016], ["O", "2i", 0.3736, 0.5991, 0.1476], ["O", "2i", 0.3811, 0.7946, 0.4333], ["O", "2i", 0.3759, 0.8316, 0.9937], ["O", "2i", 0.396, 0.3086, 0.9623], ["O", "2i", 0.4337, 0.8496, 0.6748], ["O", "2i", 0.4373, 0.3495, 0.1906], ["O", "2i", 0.4456, 0.9986, 0.4022]], "relaxed_in": "r²SCAN", "starting_structure": "a measured one from the Crystallography Open Database"}, "ground_state": {"method": "r²SCAN", "program": "dft", "energy_above_hull_meV_per_atom": 0, "band_gap_eV": 3.05, "band_gap_with_spin_orbit_eV": 3.02, "magnetic_order": "none"}, "run_times": {"this_property": ["HSE06 single point with band energies (76 atoms, 8 k-points, bands at 2 k-points): 2.3 min on 32 vCPUs (Intel Xeon).", "HSE06+SOC single point with band energies (76 atoms, 8 k-points, bands at 2 k-points): 20 min on 32 vCPUs (AMD EPYC).", "Together these used 12 vCPU-hours."]}}